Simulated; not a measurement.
{"formula": "MgCdSi2As4", "space_group": "I-4", "property": "point defect", "of": {"defect": "interstitial H"}, "method": {"name": "r²SCAN supercell at one k-point, searched from several starting structures in PBEsol, corrected for its size, and set against HSE06's band edges", "program": "VASP 6.6.1, with our DFT code for the band edges and the permittivity, and pydefect 0.10.1 for the correction", "known_error": "Hydrogen's levels were 0.07 eV from measured ones on average in eight semiconductors; formation energies were 0.5 eV off for Schottky and Frenkel pairs, nearly all in halides, and a like calculation of neutral oxygen vacancies was 0.8 eV off."}, "notes": ["Charges from +1 to −1 were calculated, in a supercell of 48 atoms whose images lie 10.8 Å apart. There, at one mean-value k-point, away from Γ, VASP relaxed ten defect structures with PBEsol, and then, with r²SCAN, the best at each charge that the defect held. A relaxation stops, often at its first step in the second functional, once it is predicted to gain under 4 meV more in the first or 8 meV in the second, and that gain is counted. One that runs out of steps may have up to 50 meV left. The size correction (after Kumagai and Oba) uses a static permittivity of 12.0 to 12.3 by axis.", "H₂ is taken as no richer than at 1000 K and 1 bar, and all else is at 0 K.", "Only its likeliest places were calculated, so a lower one may have been missed. Only the nearest neighbours are listed, so longer bonds may be left out.", "The remaining notes are on the crystal's structure and ground state.", "The gap in r²SCAN is typically 20 to 30% too narrow, by our tests."], "caution": "Some of these results are doubtful; see the notes after them.", "structure": {"cell": {"a": 5.913, "c": 10.823}, "sites": [["Mg", "2a", 0, 0, 0], ["Cd", "2c", 0, 0.5, 0.25], ["Si", "2b", 0, 0, 0.5], ["Si", "2d", 0, 0.5, 0.75], ["As", "8g", 0.2114, 0.2535, 0.6229]], "relaxed_in": "r²SCAN", "starting_structure": "a calculated one from the Open Quantum Materials Database"}, "values": {"host_band_gap_eV": 1.88, "stable_charges": [1, -1], "transition_levels": [{"charges": "+1/-1", "above_valence_band_eV": 1.0, "below_conduction_band_eV": 0.88}], "formation_energy_with_fermi_level_at_valence_band_top_eV": {"+1": 0.77, "-1": 2.78}, "formation_energy_with_fermi_level_in_mid_gap_eV": 1.72, "growth_for_these_energies": {"favours_the_defect": "most", "chemical_potentials_from_elements_at_0_K_eV": {"H": -0.71}, "in_equilibrium_with": ["H₂ gas at 1000 K and 1 bar"]}}, "ground_state": {"method": "r²SCAN", "program": "our DFT code", "energy_above_hull_meV_per_atom": 0, "magnetic_order": "none"}, "notes_on_the_results": {"notes": ["Aligned by the mean electrostatic potential, HSE06's valence-band top lies 0.21 eV below r²SCAN's, and its conduction-band bottom 0.10 eV above r²SCAN's, whose gap is 1.57 eV with the supercell's settings. Unless it is said below, a deep level stays put while those edges move, so its depth changes by that edge's shift.", "The level (+1/−1) takes more than one electron at once (negative U), and there the charge 0 lies 0.81 eV higher with its electron self-trapped (and its self-interaction taken out).", "At a charge of +1, it has 1 As at 1.54 Å. At a charge of −1, it has 1 Si at 1.54 Å.", "These further numbers aren't settled. The distortion that traps the electron costs 0.35 eV, so that its light would peak at 1.46 eV.", "With the Fermi level at the valence-band top, the formation energy is 2.59 eV at a charge of 0. By these runs that charge is never stable."]}, "run_times": {"this_property": ["Our DFT code, r²SCAN single point (8 atoms, 4×4×4 k-mesh): 8 s on 4 vCPUs (Intel Xeon 6975P-C).", "Our DFT code, HSE06 single point with band energies (8 atoms, 4×4×4 k-mesh, bands at 4 k-points): 51 s on 16 vCPUs (Intel Xeon).", "Our DFT code, r²SCAN single point with band energies (8 atoms, 5×5×5 k-mesh, bands at 4 k-points): 10 s on 4 vCPUs (Intel Xeon Platinum 8259CL).", "Our DFT code, r²SCAN DFPT Γ-point phonons, permittivity and Born charges with their ground state (8 atoms, 75 k-points, 7×7×7 k-mesh for the density and further k-points of its own for the field's response): 2.8 min on 4 vCPUs (Intel Xeon 6975P-C).", "pydefect, finite-size charge corrections, 13 runs: 2 to 4 s each on 4 vCPUs (AMD EPYC), summing to 32 s.", "Its runs, timed or not, include those on the perfect crystal, and any on an element, but not those behind its hull of competing phases."]}}